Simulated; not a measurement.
{"formula": "Li2Ba3PaO6", "space_group": "P-3m1", "property": "electric field gradients and quadrupole couplings", "method": {"name": "r²SCAN", "program": "dft", "known_error": "In our tests on 74 crystals, 83 quadrupole couplings of various elements lay typically 10% from the measured ones, and within 25% four times in five, though small ones can be far off."}, "notes": ["The gradients are for atoms at rest. Vzz is the tensor's principal value of largest size. A coupling is the size of eQVzz/h, for the isotope's tabulated quadrupole moment Q (Stone, IAEA, INDC(NDS)-0833, 2021). A site's number counts its element's sites in the structure's order.", "Spin–orbit coupling is left out, which can move the gradients at and beside Pa. In our tests it moved some heavy elements' by next to nothing, and Bi's in Bi₂Se₃ by over half.", "The remaining notes are on the crystal's structure and ground state.", "Few compounds of Pa have been made, so a missing competing phase is likelier than usual."], "caution": "Some of these results are doubtful; see the notes after them.", "structure": {"cell": {"a": 6.054, "c": 7.128}, "sites": [["Li", "2d", "1/3", "2/3", 0.2245], ["Ba", "1a", 0, 0, 0], ["Ba", "2d", "1/3", "2/3", 0.639], ["Pa", "1b", 0, 0, 0.5], ["O", "6i", 0.1664, 0.8336, 0.3184]], "relaxed_in": "r²SCAN", "starting_structure": "a calculated one from the Alexandria database"}, "values": {"sites": {"Li": {"Vzz_1e21_V_per_m2": 0.36, "asymmetry": 0.0, "Vzz_axis": "along c", "isotope": "7Li", "quadrupole_coupling_size_MHz": 0.348, "highest_NQR_line_MHz": 0.174}, "Ba1": {"Vzz_1e21_V_per_m2": -23.4, "asymmetry": 0.0, "isotope": "137Ba", "quadrupole_coupling_size_MHz": 134, "highest_NQR_line_MHz": 66.8}, "Ba2": {"Vzz_1e21_V_per_m2": 6.66, "asymmetry": 0.0, "isotope": "137Ba", "quadrupole_coupling_size_MHz": 38.0, "highest_NQR_line_MHz": 19.0}, "Pa": {"Vzz_1e21_V_per_m2": null}, "O": {"Vzz_1e21_V_per_m2": -2.79, "asymmetry": 0.09, "isotope": "17O", "quadrupole_coupling_size_MHz": 1.73, "highest_NQR_line_MHz": 0.517}}}, "ground_state": {"method": "r²SCAN", "program": "dft", "energy_above_hull_meV_per_atom": 52, "magnetic_order": "none"}, "notes_on_the_results": {"notes": ["In 10²¹ V/m², Vzz comes out as −23.4 (asymmetry 0.00) at Pa. That isn't given as a value, since the f shell may be partly filled, and this calculation can't be relied on for which of its orbitals are filled.", "At Ba1, Ba2 and O, a coarser mesh of k-points may change the gradient by up to a quarter, or by 0.04 × 10²¹ V/m² where it is small.", "The remaining notes are on the crystal's structure and ground state.", "The ground state's Fermi level lies about 0.8 eV above a gap of about 1.8 eV, with 1 electron between them for every 12 atoms. r²SCAN puts the filled 5f levels of protactinium too high and the empty ones too low, which can close a gap. Such salts are usually insulators, so the real crystal may well have a gap."]}, "run_times": {"this_property": ["r²SCAN single point with electric field gradients (12 atoms, 972 k-points): 22 s on 16 vCPUs (Intel Xeon).", "r²SCAN single point with electric field gradients (12 atoms, 448 k-points): 31 s on 4 vCPUs (Intel Xeon).", "Together these used 7.9 vCPU-minutes."]}}